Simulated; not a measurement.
{"formula": "GeN2", "space_group": "Pa-3", "property": "lattice thermal conductivity", "of": {"temperature_K": 300}, "method": {"name": "the phonons' Boltzmann equation with three-phonon, four-phonon and isotope scattering, and wave-like tunnelling between branches, on forces from r²SCAN", "program": "The DFT code, phono3py 4.13 and FourPhonon 1.3, with our own scripts for the force constants", "known_error": "In our test of r²SCAN near 300 K on 44 crystals that are bonded in three dimensions, it lay typically 13% above single crystals' measured values and 50% above polycrystals', and one in ten was off by a factor of 2."}, "notes": ["The conductivity is a mean over directions, for the perfect lattice as it is at 0 K, whether or not that survives to this temperature.", "The force constants were fitted to the forces in 62 randomly displaced supercells, with Born charges found by perturbation theory with r²SCAN.", "The strongest bonds set the cubic forces' share, which says little of a loosely held atom.", "The carriers' medians are weighted by the heat that each mode carries, and that of the free path needn't be the product of the other two. These medians follow whichever modes still carry the heat, so more scattering can raise them.", "Branches are counted from the lowest at each wavevector.", "The phonons' mesh has 729 wavevectors, and a listed mode's share of the heat is that of all its equivalent wavevectors together. The modes nearest Γ also stand for the longer waves that the mesh misses, so their shares, and those of the lowest frequencies, depend on the mesh.", "The grains' walls are taken to scatter every phonon.", "Wavevectors q are in the reciprocal axes of the conventional cell.", "The remaining notes are on the crystal's structure and ground state.", "The gap in r²SCAN is typically 20 to 30% too narrow, by our tests."], "values": {"conductivity_W_per_m_K": 77, "isotopically_pure_conductivity_W_per_m_K": 86, "conductivity_in_100_nm_grains_W_per_m_K": 24, "frequency_below_which_heat_is_carried_in_100_nm_grains_cm-1": {"50%": 182, "90%": 363}, "percent_of_heat_by_the_lowest_three_branches_in_100_nm_grains": 61, "lattice_thermal_diffusivity_mm2_per_s": 27, "isochoric_heat_capacity_MJ_per_m3_K": 2.9, "heat_carriers": {"median_free_path_nm": 400, "median_speed_km_per_s": 6.1, "median_lifetime_ps": 49, "percent_of_heat_capacity_that_carries_half_the_heat": 0.54}, "frequency_below_which_heat_is_carried_cm-1": {"50%": 108, "90%": 261}, "percent_of_heat_by_frequency_cm-1": {"0 to 100": 44, "100 to 150": 25, "150 to 200": 15, "200 to 250": 5, "250 to 300": 4, "300 to 350": 3, "over 350": 4}, "percent_of_heat_by_branch": {"1": 24, "2": 40, "3": 21, "4": 1, "5": 1, "6": 0, "7 to 36": 12}, "modes_that_carry_the_most_heat": [{"branch": 1, "at": "q = (1/9, 0, 0)", "equivalent_wavevectors": 6, "frequency_cm-1": 51, "speed_km_per_s": 6.3, "lifetime_ps": 400, "percent_of_heat": 12.5}, {"branch": 2, "at": "q = (1/9, 0, 0)", "equivalent_wavevectors": 6, "frequency_cm-1": 51, "speed_km_per_s": 6.3, "lifetime_ps": 380, "percent_of_heat": 11.8}, {"branch": 2, "at": "q = (1/9, 1/9, 0)", "equivalent_wavevectors": 12, "frequency_cm-1": 72, "speed_km_per_s": 6.2, "lifetime_ps": 180, "percent_of_heat": 9.5}, {"branch": 3, "at": "q = (1/9, 1/9, 0)", "equivalent_wavevectors": 12, "frequency_cm-1": 108, "speed_km_per_s": 9.2, "lifetime_ps": 44, "percent_of_heat": 5.0}, {"branch": 3, "at": "q = (1/9, 1/9, 1/9)", "equivalent_wavevectors": 8, "frequency_cm-1": 134, "speed_km_per_s": 9.4, "lifetime_ps": 60, "percent_of_heat": 4.1}, {"branch": 3, "at": "q = (2/9, 1/9, 1/9)", "equivalent_wavevectors": 24, "frequency_cm-1": 182, "speed_km_per_s": 8.5, "lifetime_ps": 27, "percent_of_heat": 3.8}, {"branch": 3, "at": "q = (1/9, 0, 0)", "equivalent_wavevectors": 6, "frequency_cm-1": 73, "speed_km_per_s": 9.1, "lifetime_ps": 55, "percent_of_heat": 3.6}, {"branch": 2, "at": "q = (2/9, 1/9, 0)", "equivalent_wavevectors": 12, "frequency_cm-1": 109, "speed_km_per_s": 5.5, "lifetime_ps": 83, "percent_of_heat": 2.7}], "heat_capacity_weighted_anharmonic_linewidth_percent_of_frequency": 0.49, "cubic_forces_at_classical_thermal_displacements_percent_of_harmonic": 9, "four_phonon_percent_of_heat_carrying_phonons_scattering": 2, "tunnelling_percent_of_conductivity": 0}, "structure": {"cell": {"a": 4.678}, "sites": [["Ge", "4a", 0, 0, 0], ["N", "8c", 0.4103, 0.4103, 0.4103]], "relaxed_in": "r²SCAN", "starting_structure": "a calculated one from the Open Quantum Materials Database"}, "ground_state": {"method": "r²SCAN", "program": "dft", "energy_above_hull_meV_per_atom": 325, "magnetic_order": "none"}, "notes_on_the_results": {"notes": ["The conductivity would be 2% higher without four-phonon scattering, and 1% higher in the relaxation-time approximation.", "Our own correction for the longest sound waves, which phono3py's mesh samples poorly, gives 19% of the conductivity.", "By the fitted force constants, the lowest optical mode at Γ is 227 cm⁻¹, with 94% of its kinetic energy on Ge; and the lowest mode of the waves that double the cell, at X, is 181 cm⁻¹, moving the atoms mostly across the wavevector, with 87% of its kinetic energy on Ge and 13% on N.", "A separate calculation of its harmonic spectrum, by frozen waves, found no imaginary mode at its own wavevectors."]}, "run_times": {"this_property": ["Drawing of randomly displaced supercells: 2 s on 4 vCPUs (AMD EPYC).", "r²SCAN single point, 14 runs (60 atoms): from 8 s to 13 s (both of those: 9 k-points) on 16 vCPUs (AMD EPYC), summing to 2.2 min.", "r²SCAN single point, 52 runs: from 8 s (36 atoms, 2×2×2 k-mesh) to 40 s (60 atoms, 2×2×2 k-mesh) on 4 vCPUs, summing to 14 min.", "r²SCAN DFPT permittivity and Born charges with their ground state (12 atoms, 5×5×5 k-mesh, further k-points of its own for the field's response): 14 s on 4 vCPUs (Intel Xeon Platinum 8259CL).", "phono3py and FourPhonon, phonon Boltzmann transport with three-phonon scattering and randomly sampled four-phonon processes, after a fit of force constants to given forces (12 atoms, 729 three-phonon q-points): 87 s on 16 vCPUs (Intel Xeon).", "Together these used 2.0 vCPU-hours."]}}